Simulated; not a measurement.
{"formula": "Mn2Te3", "space_group": "P6_3/mcm", "property": "band gap", "method": {"name": "HSE06, without phonons or spin–orbit coupling", "program": "dft", "known_error": "In our tests HSE06 left no gap in two magnets that are measured to have one of about 1 eV or more."}, "notes": ["The calculation keeps the crystal's symmetry, so it could miss a gap that needs orbitals or charges to order, or atoms to pair.", "The remaining notes are on the crystal's structure and ground state.", "r²SCAN can give a metal moments that are too large, or that the real one lacks, and can choose the wrong order.", "r²SCAN's large moments on Mn made several metals' volumes over 5% too large in our tests."], "caution": "The crystal's structure or ground state is in some doubt; see the notes after the results.", "values": {"band_gap_eV": 0.0}, "structure": {"cell": {"a": 6.914, "c": 6.271}, "sites": [["Mn", "4d", "1/3", "2/3", 0], ["Te", "6g", 0.3212, 0, 0.25]], "relaxed_in": "r²SCAN", "starting_structure": "a calculated one from the Alexandria database"}, "ground_state": {"method": "r²SCAN", "program": "dft", "energy_above_hull_meV_per_atom": 74, "band_gap_eV": 0.0, "band_gap_with_spin_orbit_eV": 0.0, "magnetic_order": "ferromagnetic"}, "notes_on_the_results": {"notes": ["Neither spin has a gap at the Fermi level in HSE06.", "The remaining notes are on the crystal's structure and ground state.", "Another structure of this formula, one built by analogy with a form of Cr₂Te₃, in space group P-31c, lies 44 meV per atom below the crystal."]}, "run_times": {"this_property": ["HSE06 single point with band energies (10 atoms, 80 k-points, bands at 9 k-points, spin-polarised): 58 s on 16 vCPUs (AMD EPYC).", "HSE06 single point with band energies (10 atoms, 80 k-points, bands at 9 k-points, spin-polarised): 68 s on 32 vCPUs (Intel Xeon).", "PBEsol+U single point, 2 runs (10 atoms, 3×3×3 k-mesh, spin-polarised): 6 to 9 s each on 4 vCPUs (Intel Xeon).", "PBEsol+U search for the lowest filling of the orbitals (10 atoms, 3×3×3 k-mesh, spin-polarised, light settings): 11 s on 4 vCPUs (Intel Xeon).", "Together these used 53 vCPU-minutes."]}}